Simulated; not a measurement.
{"material": "amorphous SiO₂/largely crystalline HfO₂ with an oxide layer of 75% Sn and 25% La", "family": "dipole layers between amorphous silica and largely crystalline hafnia", "design": {"dopant": "Sn", "codopant": "La", "share": 25}, "added_cations_1e14_per_cm2": {"La": 1.81, "Sn": 5.44}, "method": "Learned potentials made this structure. NEP89 quenched the two films, and PET-MAD relaxed them, and then, with every mass set to 25 u, melted the middle of the stack at 5000 K, held it at 3200 K for 4.5 ps, cooled it to 1400 K in 9 ps and then to 100 K, and relaxed it. r²SCAN at 500 eV (PAW, Γ point, dipole correction) then relaxed it for up to 12 steps, towards 0.12 eV/Å. Atoms tagged 0 stayed where the potentials put them, and those tagged 2 moved as one body. The undoped stacks' and crystalline oxides' values were calculated beforehand in the DFT code, with the same PAW files. A threshold shift is the vacuum step of a blank, which is the same stack with a layer of HfO₂, less this stack's.", "check_against_measurements": "This method missed its check: for six elements, differences between mean shifts were 0.32 V off, where 0.25 was allowed and predicting no change gives 0.44. That supports a large change's direction, and not its size. The other quantities are unchecked. No measured shift was compared for Sn.", "limits": "There is no silicon channel, gate metal or fixed charge, and the layer was put at the interface by hand. The potentials have no explicit long-range electrostatics. PET-MAD's energies favour large dipoles more than r²SCAN's do, so it probably exaggerates differences between layers. The slab's free faces can set its gap. The melt's height is fixed by an assumed volume for each oxide, which the added thickness mostly repeats.", "note": "This is one small glass. Its step scatters from glass to glass by 0.6 to 1.2 V, depending on the layer, so only the mean of many is a prediction. A state's shares are as the DFT code divides it among the atoms, and another division would give other shares.", "zero_of_the_shifts": "The blank only adds HfO₂ to HfO₂, which should shift nothing, yet its vacuum step lies 0.26 ± 0.05 V from that of the stack with no layer, for an unknown cause. So the zero of these shifts is unsure by about that much, and those from the blank were mostly more negative than the measured ones. This layer's mean shift is negative from the blank and positive from the stack with no layer, so the calculation doesn't show which way it moves a threshold.", "threshold_shift_of_all_cells_V": {"mean": -0.218, "standard_error": 0.074, "cells": 124, "mean_from_the_stack_with_no_layer": 0.048}, "r2SCAN": {"vacuum_step_hafnia_less_silica_eV": -1.533, "slab_gap_eV": 2.928, "highest_filled_state_shares": {"Si": 0.0, "O": 0.94, "Hf": 0.05, "Sn": 0.0, "La": 0.0}, "lowest_empty_state_shares": {"Si": 0.03, "O": 0.57, "Hf": 0.03, "Sn": 0.37, "La": 0.01}, "threshold_shift_V": -0.299, "largest_force_left_eV_per_angstrom": 0.113, "dopants": {"La": {"effective_coordination_number": 6.74, "oxygen_bond_angstrom": 2.52, "share_of_its_oxygens_on_Si": 0.38, "share_of_its_oxygens_on_Hf": 0.62}, "Sn": {"effective_coordination_number": 4.79, "oxygen_bond_angstrom": 2.022, "share_of_its_oxygens_on_Si": 0.36, "share_of_its_oxygens_on_Hf": 0.56}}, "Si_O_Si_bridges": 41, "oxygens_on_one_Si": 14, "O_O_bonds": 0}, "structure_from_the_learned_potentials": {"cell_angstrom": [10.5, 10.5, 30.0], "elements": "Si O O O O Si O Si O O O O O O O O Si O O O O Si Si O Si Si Si Si O O O O O O O O O Si O O O Si Si O O O Si O Si Si Si Si O O Si O O O O O O O Si Si O O Si Si O Si O O Hf O O O Hf O O Hf O Hf Hf Hf O O O Hf Hf Hf O O O O O O O O O O O Hf O Hf Hf O O O Hf Hf O Hf O Hf O O O O O Hf Hf O O O O O Hf O O O O Hf Hf O Hf O O O O O O O Hf Hf Sn O O La O O Sn O O O O O O Sn O Sn La Sn O O Sn O O", "tags": "11111001100110100000000001110111011111111100100110011011011010110000000121211111112121121212121212212222112111111121222221222111221221112222122211111111111111111111111", "positions_angstrom": [[1.516, 9.495, 11.596], [7.009, 0.92, 14.91], [0.125, 7.757, 17.931], [1.235, 8.094, 10.824], [4.192, 0.319, 10.612], [8.188, 0.898, 7.106], [1.486, 5.811, 5.458], [4.731, 1.518, 11.576], [5.59, 6.983, 12.584], [5.612, 6.841, 7.454], [10.018, 4.666, 8.717], [9.267, 7.152, 14.68], [1.896, 8.961, 15.521], [2.063, 1.444, 8.078], [8.831, 9.278, 10.594], [3.98, 1.221, 6.129], [5.26, 0.381, 6.7], [0.76, 6.857, 7.773], [5.217, 0.581, 8.3], [10.128, 4.132, 6.21], [8.543, 2.496, 7.433], [6.962, 6.324, 8.253], [1.515, 7.2, 6.367], [6.756, 0.891, 6.294], [4.861, 9.972, 9.408], [1.663, 6.63, 11.309], [10.092, 2.408, 10.983], [5.694, 5.31, 16.15], [9.312, 0.175, 6.132], [5.505, 2.606, 10.597], [0.71, 6.087, 12.456], [3.907, 5.42, 13.865], [3.102, 7.544, 6.58], [0.138, 9.842, 12.41], [5.748, 0.767, 12.637], [2.728, 9.454, 12.638], [6.252, 9.376, 10.029], [1.983, 2.435, 13.059], [1.585, 0.03, 10.336], [10.422, 1.817, 9.495], [6.482, 5.234, 9.503], [6.702, 10.436, 13.653], [1.259, 4.335, 6.171], [4.125, 8.691, 8.715], [1.62, 5.644, 10.033], [7.865, 5.227, 7.387], [2.407, 1.551, 6.447], [8.095, 9.894, 12.998], [4.392, 5.904, 12.417], [0.943, 5.465, 8.594], [9.067, 4.085, 7.466], [7.735, 9.174, 9.416], [6.775, 10.376, 17.347], [0.387, 9.993, 7.997], [9.185, 10.223, 11.863], [9.144, 4.251, 13.686], [1.448, 0.438, 5.751], [9.059, 1.315, 11.604], [4.57, 4.824, 11.255], [7.754, 7.709, 8.685], [0.97, 2.476, 11.816], [8.077, 10.421, 8.452], [8.503, 4.656, 12.215], [5.95, 4.204, 10.704], [0.643, 8.482, 5.814], [5.111, 9.277, 6.375], [0.287, 9.986, 6.373], [4.492, 8.036, 7.258], [2.027, 2.975, 5.714], [0.948, 0.635, 8.998], [1.867, 4.512, 7.674], [3.515, 2.214, 12.452], [8.486, 9.677, 23.004], [7.764, 2.44, 16.845], [4.605, 9.67, 24.49], [6.522, 4.136, 20.026], [7.511, 2.696, 18.906], [8.924, 0.81, 18.644], [1.788, 3.834, 13.938], [2.316, 2.654, 18.317], [9.39, 3.864, 11.093], [4.231, 7.919, 20.38], [0.651, 0.916, 24.101], [10.012, 0.836, 20.401], [7.371, 0.928, 22.721], [8.626, 6.174, 20.856], [2.998, 8.23, 18.808], [5.902, 0.923, 24.114], [3.24, 4.186, 15.438], [3.243, 6.161, 23.01], [3.341, 9.819, 20.908], [1.796, 9.663, 24.528], [1.296, 1.392, 19.794], [4.605, 6.165, 24.492], [3.329, 6.125, 20.907], [1.798, 6.161, 24.529], [1.608, 1.269, 14.104], [7.05, 6.177, 24.542], [1.8, 2.662, 24.528], [0.576, 6.313, 20.128], [4.655, 4.421, 22.527], [0.653, 7.914, 24.105], [4.651, 0.918, 22.529], [0.652, 4.414, 24.104], [10.053, 4.534, 20.375], [1.788, 4.018, 16.826], [4.608, 2.673, 24.484], [3.466, 2.26, 16.263], [5.526, 1.721, 16.375], [9.853, 7.854, 20.042], [1.039, 3.872, 19.316], [4.783, 0.917, 20.382], [8.385, 6.29, 12.224], [7.337, 5.923, 19.162], [9.898, 0.928, 22.517], [3.835, 2.661, 20.89], [9.902, 7.922, 22.522], [4.655, 7.913, 22.532], [9.855, 9.677, 24.475], [5.902, 4.423, 24.116], [8.488, 6.177, 23.01], [5.629, 2.356, 18.211], [7.373, 7.925, 22.724], [7.051, 2.675, 24.536], [7.048, 9.675, 24.534], [6.761, 1.143, 20.102], [4.587, 4.539, 20.366], [9.018, 2.645, 20.756], [2.124, 0.914, 22.713], [9.857, 6.172, 24.483], [8.783, 4.447, 18.823], [8.486, 2.678, 23.006], [3.241, 9.664, 23.011], [0.552, 9.475, 20.094], [7.337, 9.81, 19.201], [8.683, 9.67, 20.834], [9.9, 4.425, 22.521], [2.129, 7.912, 22.72], [7.373, 4.43, 22.726], [2.125, 4.413, 22.715], [8.079, 7.885, 18.917], [9.859, 2.673, 24.477], [5.904, 7.921, 24.119], [3.241, 2.665, 23.006], [2.436, 0.438, 15.66], [6.614, 5.322, 17.449], [3.583, 4.197, 18.729], [1.936, 6.02, 18.149], [4.36, 10.484, 15.478], [6.231, 8.935, 14.142], [7.347, 7.221, 13.672], [3.655, 0.866, 18.731], [4.117, 5.78, 16.446], [3.16, 6.84, 11.899], [1.125, 6.343, 15.608], [5.619, 9.368, 19.994], [1.485, 0.669, 17.385], [0.072, 8.166, 15.968], [5.545, 6.508, 19.817], [0.113, 5.463, 14.168], [3.851, 8.286, 14.189], [2.147, 10.067, 19.063], [9.69, 9.939, 15.7], [5.384, 3.745, 15.622], [8.43, 0.636, 16.475], [6.995, 4.136, 11.951], [6.388, 6.293, 15.098]]}, "structure_after_r2SCAN": {"cell_angstrom": [10.5, 10.5, 30.0], "elements": "Si O O O O Si O Si O O O O O O O O Si O O O O Si Si O Si Si Si Si O O O O O O O O O Si O O O Si Si O O O Si O Si Si Si Si O O Si O O O O O O O Si Si O O Si Si O Si O O Hf O O O Hf O O Hf O Hf Hf Hf O O O Hf Hf Hf O O O O O O O O O O O Hf O Hf Hf O O O Hf Hf O Hf O Hf O O O O O Hf Hf O O O O O Hf O O O O Hf Hf O Hf O O O O O O O Hf Hf Sn O O La O O Sn O O O O O O Sn O Sn La Sn O O Sn O O", "tags": "11111001100110100000000001110111011111111100100110011011011010110000000121211111112121121212121212212222112111111121222221222111221221112222122211111111111111111111111", "positions_angstrom": [[1.48, 9.52, 11.602], [6.936, 1.008, 14.767], [0.003, 7.91, 17.746], [1.231, 8.171, 10.73], [4.139, 0.33, 10.566], [8.188, 0.898, 7.106], [1.486, 5.811, 5.458], [4.668, 1.557, 11.496], [5.576, 7.066, 12.427], [5.612, 6.841, 7.454], [10.018, 4.666, 8.717], [9.18, 7.252, 14.54], [1.796, 9.076, 15.408], [2.063, 1.444, 8.078], [8.848, 9.257, 10.567], [3.98, 1.221, 6.129], [5.26, 0.381, 6.7], [0.76, 6.857, 7.773], [5.217, 0.581, 8.3], [10.128, 4.132, 6.21], [8.543, 2.496, 7.433], [6.962, 6.324, 8.253], [1.515, 7.2, 6.367], [6.756, 0.891, 6.294], [4.861, 9.972, 9.408], [1.638, 6.714, 11.246], [10.019, 2.417, 10.897], [5.63, 5.38, 15.964], [9.312, 0.175, 6.132], [5.459, 2.638, 10.527], [0.667, 6.251, 12.411], [3.909, 5.473, 13.705], [3.102, 7.544, 6.58], [0.09, 9.764, 12.444], [5.685, 0.812, 12.547], [2.689, 9.486, 12.644], [6.256, 9.393, 10.033], [1.916, 2.535, 12.903], [1.529, 0.116, 10.393], [10.359, 1.796, 9.426], [6.502, 5.239, 9.489], [6.614, 10.469, 13.562], [1.259, 4.335, 6.171], [4.125, 8.691, 8.715], [1.604, 5.661, 10.031], [7.865, 5.227, 7.387], [2.407, 1.551, 6.447], [7.99, 9.859, 12.904], [4.376, 5.992, 12.266], [0.943, 5.465, 8.594], [9.067, 4.085, 7.466], [7.734, 9.173, 9.406], [6.655, 10.517, 17.172], [0.387, 9.993, 7.997], [9.167, 10.192, 11.848], [9.112, 4.287, 13.601], [1.448, 0.438, 5.751], [9.086, 1.285, 11.604], [4.513, 4.903, 11.107], [7.754, 7.709, 8.685], [0.921, 2.625, 11.656], [8.077, 10.421, 8.452], [8.405, 4.667, 12.153], [5.9, 4.228, 10.657], [0.643, 8.482, 5.814], [5.111, 9.277, 6.375], [0.287, 9.986, 6.373], [4.492, 8.036, 7.258], [2.027, 2.975, 5.714], [0.948, 0.635, 8.998], [1.867, 4.512, 7.674], [3.459, 2.279, 12.353], [8.406, 9.824, 22.762], [7.616, 2.565, 16.695], [4.526, 9.818, 24.248], [6.423, 4.302, 19.849], [7.398, 2.856, 18.743], [8.84, 0.925, 18.419], [1.744, 3.932, 13.778], [2.202, 2.783, 18.1], [9.215, 3.821, 11.012], [4.125, 8.071, 20.142], [0.572, 1.063, 23.859], [9.917, 0.971, 20.175], [7.291, 1.076, 22.479], [8.528, 6.32, 20.624], [2.891, 8.365, 18.565], [5.823, 1.07, 23.872], [3.184, 4.28, 15.26], [3.163, 6.308, 22.768], [3.24, 9.976, 20.661], [1.717, 9.81, 24.286], [1.195, 1.524, 19.567], [4.526, 6.312, 24.25], [3.228, 6.27, 20.657], [1.718, 6.308, 24.287], [1.485, 1.361, 13.917], [6.971, 6.324, 24.3], [1.721, 2.809, 24.286], [0.473, 6.448, 19.915], [4.576, 4.568, 22.285], [0.574, 8.061, 23.863], [4.572, 1.066, 22.287], [0.573, 4.561, 23.862], [9.95, 4.678, 20.145], [1.679, 4.137, 16.604], [4.529, 2.82, 24.242], [3.364, 2.354, 16.076], [5.416, 1.774, 16.27], [9.766, 7.994, 19.796], [0.936, 4.014, 19.09], [4.697, 1.084, 20.11], [8.323, 6.298, 12.125], [7.229, 6.08, 18.95], [9.819, 1.075, 22.275], [3.713, 2.805, 20.634], [9.823, 8.069, 22.28], [4.576, 8.06, 22.29], [9.776, 9.824, 24.233], [5.822, 4.57, 23.874], [8.409, 6.324, 22.768], [5.489, 2.44, 18.121], [7.294, 8.072, 22.482], [6.972, 2.822, 24.294], [6.968, 9.822, 24.292], [6.698, 1.262, 19.925], [4.479, 4.69, 20.122], [8.915, 2.783, 20.52], [2.045, 1.061, 22.471], [9.777, 6.319, 24.241], [8.681, 4.592, 18.609], [8.407, 2.825, 22.764], [3.162, 9.812, 22.769], [0.466, 9.614, 19.887], [7.235, 9.936, 19.007], [8.606, 9.802, 20.602], [9.82, 4.572, 22.279], [2.049, 8.059, 22.478], [7.293, 4.577, 22.484], [2.045, 4.56, 22.473], [7.967, 8.025, 18.693], [9.779, 2.82, 24.235], [5.824, 8.068, 23.877], [3.161, 2.812, 22.764], [2.349, 0.544, 15.459], [6.527, 5.365, 17.275], [3.492, 4.334, 18.478], [1.845, 6.139, 17.955], [4.274, 10.566, 15.385], [6.13, 8.989, 14.088], [7.294, 7.325, 13.517], [3.547, 0.959, 18.462], [4.064, 5.922, 16.227], [3.138, 6.931, 11.807], [1.047, 6.483, 15.462], [5.507, 9.516, 19.763], [1.348, 0.804, 17.156], [-0.027, 8.3, 15.788], [5.417, 6.66, 19.536], [0.026, 5.552, 14.07], [3.786, 8.259, 14.198], [2.035, 10.195, 18.823], [9.531, 10.031, 15.535], [5.293, 3.814, 15.488], [8.338, 0.783, 16.322], [6.874, 4.173, 11.968], [6.378, 6.325, 14.92]]}, "run_times": ["melt and quench of 2 cells with the learned potential PET-MAD, 64 runs (167 atoms): 2,199 to 6,487 s each on 4 vCPUs (AMD EPYC, Intel Xeon).", "r²SCAN relaxation, 127 runs (167 atoms): 126 to 1,233 s each on 16 vCPUs (AMD EPYC, Intel Xeon).", "HSE06 single point, 4 runs (167 atoms): 661 to 1,401 s each on 16 vCPUs (AMD EPYC, Intel Xeon)."]}